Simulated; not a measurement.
{"material": "amorphous SiO₂/largely crystalline HfO₂ with an oxide layer of C", "family": "dipole layers between amorphous silica and largely crystalline hafnia", "design": {"dopant": "C", "codopant": null, "share": 50}, "added_cations_1e14_per_cm2": {"C": 7.26}, "method": "Learned potentials made this structure. NEP89 quenched the two films, and PET-MAD relaxed them, and then, with every mass set to 25 u, melted the middle of the stack at 5000 K, held it at 3200 K for 4.5 ps, cooled it to 1400 K in 9 ps and then to 100 K, and relaxed it. r²SCAN at 500 eV (PAW, Γ point, dipole correction) then relaxed it for up to 12 steps, towards 0.12 eV/Å. Atoms tagged 0 stayed where the potentials put them, and those tagged 2 moved as one body. The undoped stacks' and crystalline oxides' values were calculated beforehand in the DFT code, with the same PAW files. A threshold shift is the vacuum step of a blank, which is the same stack with a layer of HfO₂, less this stack's. In trials with C alone, no chain of bonds joined the silica to the hafnia in 12 of 16 cells. The shift of such a cell is that of two separate faces with the oxide between them, and not of a bonded gate stack. About half of the carbon was free CO₂.", "check_against_measurements": "This method missed its check: for six elements, differences between mean shifts were 0.32 V off, where 0.25 was allowed and predicting no change gives 0.44. That supports a large change's direction, and not its size. The other quantities are unchecked. No measured shift was compared for C.", "limits": "There is no silicon channel, gate metal or fixed charge, and the layer was put at the interface by hand. The potentials have no explicit long-range electrostatics. PET-MAD's energies favour large dipoles more than r²SCAN's do, so it probably exaggerates differences between layers. The slab's free faces can set its gap. The melt's height is fixed by an assumed volume for each oxide, which the added thickness mostly repeats.", "note": "This is one small glass. Its step scatters from glass to glass by 0.6 to 1.2 V, depending on the layer, so only the mean of many is a prediction. A state's shares are as the DFT code divides it among the atoms, and another division would give other shares.", "zero_of_the_shifts": "The blank only adds HfO₂ to HfO₂, which should shift nothing, yet its vacuum step lies 0.26 ± 0.05 V from that of the stack with no layer, for an unknown cause. So the zero of these shifts is unsure by about that much, and those from the blank were mostly more negative than the measured ones.", "left_out_of_the_mean_because": "the gap was under 0.2 eV", "r2SCAN": {"vacuum_step_hafnia_less_silica_eV": -1.607, "slab_gap_eV": 0.031, "highest_filled_state_shares": {"O": 0.35, "Si": 0.0, "Hf": 0.58, "C": 0.07}, "lowest_empty_state_shares": {"O": 0.95, "Si": 0.04, "Hf": 0.0, "C": 0.0}, "threshold_shift_V": 0.179, "largest_force_left_eV_per_angstrom": 1.223, "dopants": {"C": {"effective_coordination_number": 1.99, "oxygen_bond_angstrom": 1.165, "share_of_its_oxygens_on_Si": 0.0, "share_of_its_oxygens_on_Hf": 0.12}}, "Si_O_Si_bridges": 47, "oxygens_on_one_Si": 2, "O_O_bonds": 1}, "structure_from_the_learned_potentials": {"cell_angstrom": [10.5, 10.5, 30.0], "elements": "O Si Si Si O O O Si O O O Si Si O Si O Si Si Si O Si O O Si O O O Si Si O O O O O Si O O Si O O Si O O O O Si O O Si O O O O Si O Si O O O Si Si O O Si O O O O O O O O O O O O O O O Hf O O O Hf O O O Hf O O Hf O Hf O O O O Hf O O O Hf O O Hf O O Hf Hf Hf O O O Hf O Hf O O O O O Hf Hf Hf Hf O O O Hf Hf O O Hf O O O Hf Hf Hf O Hf O O O C O O C C C O O O O C O O O C O C O O C O O O O", "tags": "001111000001101110010001101001100011101001111100110101001111100011011110122121111112121212212111211222211221211221212212121221111222122211212221111111111111111111111111", "positions_angstrom": [[3.377, 3.662, 5.697], [4.443, 4.417, 6.681], [7.144, 6.533, 8.869], [3.948, 1.072, 12.036], [7.539, 6.914, 12.099], [1.487, 6.349, 11.787], [4.053, 10.207, 8.146], [3.452, 9.07, 7.143], [10.32, 10.194, 5.511], [0.429, 7.787, 6.794], [9.6, 4.135, 7.009], [3.582, 8.797, 11.778], [4.849, 10.188, 9.541], [0.727, 4.237, 5.054], [4.858, 3.766, 12.256], [4.473, 0.937, 10.504], [0.881, 7.743, 11.164], [1.226, 7.245, 8.143], [0.24, 4.218, 8.127], [3.567, 4.705, 12.665], [5.361, 7.169, 6.626], [0.87, 9.965, 7.966], [9.397, 2.346, 5.02], [8.367, 7.998, 11.193], [0.784, 1.265, 9.816], [4.699, 8.564, 6.239], [8.799, 1.931, 11.221], [9.644, 3.925, 5.422], [10.428, 0.563, 8.641], [1.962, 8.901, 11.565], [9.082, 10.42, 9.249], [4.219, 6.012, 6.558], [7.773, 5.666, 7.653], [6.551, 6.678, 5.634], [1.487, 2.258, 10.878], [4.85, 3.558, 10.659], [9.967, 3.785, 9.471], [0.819, 9.331, 6.466], [4.712, 2.257, 12.868], [2.749, 7.837, 7.981], [1.814, 3.294, 5.9], [8.209, 7.518, 9.627], [2.382, 1.474, 11.959], [4.046, 10.074, 12.699], [6.223, 4.591, 12.587], [3.081, 5.998, 11.791], [6.019, 4.172, 6.289], [0.948, 5.666, 8.239], [7.729, 0.09, 10.098], [7.496, 1.664, 10.571], [9.992, 1.498, 7.388], [9.898, 8.008, 11.755], [1.41, 1.772, 5.49], [3.688, 4.16, 9.721], [2.364, 9.515, 6.015], [7.235, 5.285, 6.144], [3.857, 7.314, 12.384], [2.331, 3.35, 10.051], [0.693, 7.76, 9.576], [9.506, 3.406, 10.973], [7.227, 5.396, 11.588], [4.112, 3.984, 8.206], [5.928, 7.349, 8.153], [10.37, 1.303, 5.806], [6.656, 5.528, 10.066], [0.372, 3.059, 11.766], [1.483, 3.366, 7.498], [7.784, 9.506, 11.319], [4.419, 8.868, 10.392], [8.64, 4.597, 11.598], [3.467, 5.7, 10.228], [8.346, 4.826, 5.027], [1.599, 3.815, 20.744], [3.415, 5.313, 23.162], [10.414, 0.062, 23.159], [8.23, 3.946, 21.437], [6.914, 7.84, 22.972], [1.439, 1.71, 16.684], [6.308, 2.376, 16.856], [6.854, 2.456, 20.748], [5.356, 6.571, 21.348], [10.141, 2.306, 19.601], [4.986, 9.069, 20.547], [10.415, 3.839, 24.548], [7.73, 6.236, 17.492], [8.663, 2.545, 24.919], [7.045, 0.54, 19.526], [1.664, 1.176, 23.442], [5.387, 0.995, 21.382], [5.164, 7.798, 24.928], [3.415, 3.838, 24.545], [1.611, 6.682, 21.294], [5.166, 1.175, 23.442], [3.516, 5.368, 20.097], [0.302, 7.677, 18.956], [10.296, 6.607, 14.587], [3.413, 2.587, 22.959], [1.656, 2.034, 19.047], [8.537, 1.264, 21.345], [1.668, 4.986, 24.979], [3.414, 0.06, 23.156], [8.665, 6.431, 23.459], [1.664, 2.545, 24.913], [2.045, 3.308, 15.115], [9.138, 0.441, 19.51], [8.665, 10.242, 24.976], [10.415, 5.315, 23.167], [3.583, 7.398, 20.714], [10.414, 9.095, 24.555], [3.542, 0.281, 20.573], [2.336, 9.095, 20.536], [5.165, 2.544, 24.914], [10.407, 2.59, 22.961], [6.766, 9.754, 21.101], [5.165, 4.984, 24.978], [10.132, 7.41, 20.787], [10.406, 7.842, 22.973], [8.662, 7.799, 24.934], [10.236, 5.39, 20.06], [6.913, 2.588, 22.96], [2.866, 7.278, 18.745], [8.664, 1.178, 23.445], [10.124, 3.612, 21.092], [5.167, 6.427, 23.456], [6.916, 3.837, 24.547], [4.248, 7.878, 15.376], [5.522, 3.896, 21.464], [8.754, 9.193, 20.557], [6.871, 5.323, 20.776], [3.415, 9.094, 24.551], [6.917, 5.314, 23.164], [1.666, 10.24, 24.973], [1.642, 5.503, 19.273], [5.164, 10.24, 24.974], [1.662, 7.799, 24.926], [8.666, 4.986, 24.98], [1.776, 9.029, 18.607], [3.588, 3.687, 21.141], [6.915, 9.093, 24.554], [8.723, 3.534, 14.889], [1.665, 6.428, 23.456], [6.916, 0.06, 23.159], [3.412, 7.838, 22.971], [8.403, 6.595, 21.334], [3.342, 8.358, 15.878], [8.423, 1.677, 17.495], [1.708, 3.873, 18.177], [7.509, 9.406, 17.033], [1.744, 2.54, 15.908], [0.438, 0.17, 14.176], [6.426, 10.265, 9.205], [3.664, 2.308, 19.769], [7.335, 1.929, 13.956], [9.835, 0.515, 14.11], [9.383, 7.309, 14.703], [1.851, 1.176, 21.214], [6.221, 5.349, 15.964], [2.409, 8.839, 16.408], [6.978, 5.781, 16.724], [6.875, 3.892, 19.355], [7.353, 2.052, 17.195], [8.491, 9.361, 17.664], [2.93, 0.266, 18.658], [8.036, 2.738, 14.387], [1.541, 10.33, 14.285], [8.476, 8.022, 14.852], [0.393, 0.059, 18.665], [6.52, 9.487, 16.454]]}, "structure_after_r2SCAN": {"cell_angstrom": [10.5, 10.5, 30.0], "elements": "O Si Si Si O O O Si O O O Si Si O Si O Si Si Si O Si O O Si O O O Si Si O O O O O Si O O Si O O Si O O O O Si O O Si O O O O Si O Si O O O Si Si O O Si O O O O O O O O O O O O O O O Hf O O O Hf O O O Hf O O Hf O Hf O O O O Hf O O O Hf O O Hf O O Hf Hf Hf O O O Hf O Hf O O O O O Hf Hf Hf Hf O O O Hf Hf O O Hf O O O Hf Hf Hf O Hf O O O C O O C C C O O O O C O O O C O C O O C O O O O", "tags": "001111000001101110010001101001100011101001111100110101001111100011011110122121111112121212212111211222211221211221212212121221111222122211212221111111111111111111111111", "positions_angstrom": [[3.377, 3.662, 5.697], [4.443, 4.417, 6.681], [7.144, 6.532, 8.872], [3.952, 1.071, 12.034], [7.529, 6.929, 12.071], [1.483, 6.382, 11.811], [4.053, 10.207, 8.146], [3.452, 9.07, 7.143], [10.32, 10.194, 5.511], [0.429, 7.787, 6.794], [9.6, 4.135, 7.009], [3.587, 8.804, 11.759], [4.867, 10.188, 9.536], [0.727, 4.237, 5.054], [4.88, 3.768, 12.261], [4.463, 0.934, 10.494], [0.878, 7.763, 11.151], [1.226, 7.245, 8.143], [0.24, 4.218, 8.127], [3.582, 4.709, 12.655], [5.361, 7.169, 6.626], [0.87, 9.965, 7.966], [9.397, 2.346, 5.02], [8.362, 8.013, 11.181], [0.798, 1.259, 9.815], [4.699, 8.564, 6.239], [8.863, 1.943, 11.274], [9.644, 3.925, 5.422], [10.428, 0.563, 8.641], [1.982, 8.916, 11.479], [9.082, 10.439, 9.252], [4.219, 6.012, 6.558], [7.773, 5.666, 7.653], [6.551, 6.678, 5.634], [1.493, 2.258, 10.888], [4.87, 3.573, 10.659], [9.967, 3.78, 9.461], [0.819, 9.331, 6.466], [4.734, 2.252, 12.852], [2.749, 7.837, 7.981], [1.814, 3.294, 5.9], [8.217, 7.513, 9.614], [2.382, 1.467, 11.972], [4.029, 10.076, 12.693], [6.239, 4.598, 12.584], [3.075, 6.001, 11.802], [6.019, 4.172, 6.289], [0.948, 5.666, 8.239], [7.721, 0.122, 10.095], [7.388, 1.671, 10.528], [9.992, 1.498, 7.388], [9.897, 8.047, 11.727], [1.41, 1.772, 5.49], [3.696, 4.156, 9.727], [2.364, 9.515, 6.015], [7.235, 5.285, 6.144], [3.854, 7.323, 12.361], [2.365, 3.311, 10.047], [0.674, 7.748, 9.563], [9.515, 3.404, 10.976], [7.237, 5.403, 11.581], [4.112, 3.984, 8.206], [5.928, 7.349, 8.153], [10.37, 1.303, 5.806], [6.64, 5.539, 10.064], [0.416, 3.123, 11.743], [1.483, 3.366, 7.498], [7.774, 9.515, 11.297], [4.462, 8.871, 10.395], [8.65, 4.62, 11.558], [3.434, 5.69, 10.233], [8.346, 4.826, 5.027], [2.517, 3.152, 20.9], [4.38, 4.617, 23.213], [11.379, -0.634, 23.21], [9.185, 3.298, 21.451], [7.878, 7.145, 23.022], [2.624, 1.026, 16.582], [6.9, 0.955, 17.148], [7.814, 1.659, 20.853], [6.337, 5.91, 21.435], [11.19, 1.533, 19.478], [5.819, 8.391, 20.696], [11.38, 3.143, 24.598], [8.696, 4.917, 17.371], [9.628, 1.85, 24.97], [8.11, -0.445, 19.895], [2.629, 0.48, 23.492], [6.159, 0.508, 21.443], [6.128, 7.102, 24.978], [4.38, 3.142, 24.595], [2.584, 5.942, 21.362], [6.131, 0.479, 23.492], [4.476, 4.61, 20.184], [1.345, 6.794, 18.985], [12.402, 5.806, 15.223], [4.378, 1.891, 23.009], [2.627, 1.246, 18.924], [9.755, 0.818, 21.342], [2.633, 4.29, 25.029], [4.379, -0.636, 23.206], [9.629, 5.735, 23.509], [2.628, 1.849, 24.963], [2.777, 2.869, 15.17], [10.165, -0.35, 19.655], [9.63, 9.546, 25.026], [11.38, 4.619, 23.217], [4.54, 6.668, 20.766], [11.378, 8.399, 24.605], [4.516, -0.427, 20.618], [3.233, 8.369, 20.593], [6.129, 1.848, 24.964], [11.372, 1.895, 23.011], [7.842, 8.231, 20.992], [6.13, 4.289, 25.028], [11.125, 6.588, 20.823], [11.37, 7.146, 23.023], [9.626, 7.103, 24.984], [11.152, 4.591, 20.064], [7.878, 1.893, 23.01], [3.883, 6.545, 18.803], [9.629, 0.482, 23.495], [11.028, 2.73, 21.089], [6.131, 5.731, 23.506], [7.881, 3.142, 24.597], [4.875, 6.79, 15.192], [6.47, 3.243, 21.443], [10.04, 8.434, 20.702], [7.833, 4.617, 20.703], [4.379, 8.398, 24.601], [7.881, 4.618, 23.214], [2.63, 9.545, 25.023], [2.58, 4.759, 19.344], [6.128, 9.544, 25.024], [2.626, 7.103, 24.976], [9.631, 4.291, 25.03], [2.751, 8.266, 18.682], [4.524, 2.868, 21.142], [7.879, 8.397, 24.604], [9.289, 3.747, 14.464], [2.629, 5.732, 23.506], [7.88, -0.636, 23.21], [4.377, 7.142, 23.021], [9.364, 5.919, 21.44], [4.14, 7.43, 15.804], [9.186, 0.699, 17.573], [2.662, 3.143, 18.2], [8.334, 8.075, 17.524], [2.71, 1.995, 15.907], [-0.062, -1.03, 14.347], [6.434, 10.243, 9.176], [4.513, 1.594, 19.656], [7.606, 2.189, 14.138], [9.465, -0.403, 14.303], [11.299, 6.187, 15.266], [2.829, 0.469, 21.294], [6.923, 3.767, 16.382], [3.38, 8.12, 16.39], [7.802, 4.335, 16.888], [7.848, 2.992, 19.395], [8.023, 0.843, 17.385], [9.427, 8.393, 17.863], [3.899, -0.52, 18.682], [8.444, 2.964, 14.284], [0.926, 8.863, 14.383], [10.208, 6.587, 15.312], [1.321, -0.765, 18.573], [7.31, 7.782, 17.064]]}, "run_times": ["melt and quench of 2 cells with the learned potential PET-MAD, 64 runs (168 atoms): 2,936 to 5,599 s each on 4 vCPUs (AMD EPYC).", "r²SCAN relaxation, 125 runs (168 atoms): 223 to 1,000 s each on 16 vCPUs (AMD EPYC, Intel Xeon).", "HSE06 single point, 3 runs (168 atoms): 396 to 629 s each on 16 vCPUs (AMD EPYC).", "r²SCAN relaxation (168 atoms): 431 s on 16 vCPUs (AMD EPYC)."]}